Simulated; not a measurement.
{"material": "amorphous AlYO₃ on GaN", "family": "amorphous insulators on GaN and silicon carbide", "design": {"channel": "GaN", "host": "Y", "guest": "Al", "share": 0.5, "nitrogen": 0}, "what": "band alignment of amorphous AlYO₃ on GaN(0001)", "method": "The line-up is the mean of 10 stacks in r²SCAN, and the insulator's edges are the median of 6 vibrating cells in dielectric-dependent PBE0. All were quenched with the learned potential PET-MAD. The channel's edges are HSE06's, with spin–orbit coupling. The code is our DFT code, but for the channel's lattice and spin–orbit shift and the permittivity, which are VASP's. The interfaces are abrupt, with no interlayer. A stack has a gap if r²SCAN gives it over 0.3 eV at its one k-point. The others are averaged in, and the barriers are unsound if they are the majority. The optical permittivity is from r²SCAN in VASP.", "check_against_measurements": {"summary": "Barriers for holes were compared with 18 photoemission values from three groups, mostly of simple oxides on GaN. A change of insulator within one group's values was 0.63 eV off, against 1.03 eV for predicting no change, but among the metal oxides alone it was hardly better than predicting no change. Barriers for electrons failed the same check (1.6 eV off, no better than no change), and oxynitrides, the interface's own dipole and the other properties are unchecked.", "properties": {"barrier for holes": {"bar": "missed, with an error in a change of 0.63 eV, where 0.5 was allowed and predicting no change gives 1.03", "least_change_taken_as_resolved": "0.65 eV"}}, "failed": {"barrier for electrons": "an error in a change of 1.63 eV, against a bar of 0.50 and 1.60 for predicting no change"}}, "known_limit": "Against 12 measured cases on GaN and SiC, ten of this method's conduction edges were within about 0.8 eV, as often high as low. MgO's was about 3 eV too low, and that of an oxide of Al and Ti 1.5 eV too high. So a change in the barrier for electrons between insulators was no better than predicting none.", "caveats": ["By our own rule, a cell is partly crystallised if its cations' strongest Bragg peak is over half a perfect crystal's. Glassy ones have 0.15 to 0.4 of it, and some lie between.", "The hybrid's gaps of these glasses can miss those of real films by about 2 eV either way. Silica's is 9.9 eV against a measured 8.9 (Afanas'ev and Stesmans, 2000), and MgO's barriers on GaN are 2.3 eV for holes and 0.1 for electrons, against a measured 1.2 and 2.8 (Supardan and colleagues, 2019)."], "against_photoemission": "This very pair wasn't compared. In the check's Al₂O₃ on GaN, the insulator's conduction edge over the channel's valence edge is 0.13 eV above the median of 3 series of measurements (whose values span 0.8 eV), and the barrier for holes is within 0.1 eV of the median of 2 series of measurements (whose values span 0.8 eV). In the check's Al₀.₆₄Ti₀.₃₆O₁.₆₈ on GaN, the insulator's conduction edge over the channel's valence edge is 1.55 eV above one group's measured value, and the barrier for holes is 0.66 eV above one group's measured value. This design may miss by another amount.", "percent_of_stacks_with_a_gap": 100.0, "channel_gap_ev": 3.154, "values": {"electron_barrier_ev": 1.884, "hole_barrier_ev": 1.379, "insulator_gap_ev": 6.418, "density_g_cm3": 4.063, "optical_permittivity": 3.221}, "standard_errors_of_sampling": {"electron_barrier_ev": 0.105, "hole_barrier_ev": 0.096, "insulator_gap_ev": 0.089, "density_g_cm3": 0.043, "optical_permittivity": 0.025}, "partly_crystallised_but_counted_with_the_rest": {"stacks": "0 of 10", "cells_of_the_glass": "0 of 6"}, "definitions": "The barrier for holes is the channel's valence edge less the insulator's, and that for electrons is the insulator's conduction edge less the channel's. By our own rule, the glass's valence edge passes over one filled level for every 20 anions, which in oxides usually puts it 0.2 to 0.7 eV under the highest, and with nitrogen can put it further. Its conduction edge passes over up to as many empty levels that are spread over fewer than ten atoms.", "run_times": ["r²SCAN and HSE06 on the channel's crystal in our DFT code (4 atoms): 11 s on 16 vCPUs (Intel Xeon).", "melt, quench and vibrations of the glass with PET-MAD, 6 runs (110 atoms): 1,494 to 2,301 s each on 4 vCPUs (AMD EPYC).", "r²SCAN relaxation of the glass in our DFT code, 6 runs (110 atoms): 90 to 662 s each on 16 vCPUs (AMD EPYC, Intel Xeon).", "levels of the glass in our DFT code, once with HSE06 and twice with dielectric-dependent PBE0, 6 runs (110 atoms): 173 to 328 s each on 16 vCPUs (AMD EPYC, Intel Xeon).", "melt and quench of the insulator on the channel with PET-MAD, 10 runs (292 atoms): 1,172 to 1,667 s each on 16 vCPUs (AMD EPYC).", "r²SCAN relaxation of the stack in our DFT code, 10 runs (382 atoms): 294 to 657 s each on 16 vCPUs (AMD EPYC, Intel Xeon)."]}